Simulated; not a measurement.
{"formula": "TlCaScCl6", "space_group": "P-31c", "property": "spin–orbit splittings at the band edges", "method": {"name": "r²SCAN with spin–orbit coupling", "program": "dft", "known_error": "In our tests on 11 semiconductors with no atom heavier than tellurium, r²SCAN's split-off energies were typically 5% under the measured ones (in Carrier and Wei, arXiv:cond-mat/0403409), while its gaps are usually too narrow, and its spin splittings have had only one test against measurement (Sakano et al., arXiv:1205.3005)."}, "notes": ["The bands, and so the gap, were made self-consistent with spin–orbit coupling, with no atom moved.", "The crystal has an inversion, which with time reversal keeps every level twofold, so no band's spins are split.", "The remaining notes are on the crystal's structure and ground state.", "The gap of a halide in r²SCAN+rVV10 is typically 25 to 35% too narrow, by our tests."], "structure": {"cell": {"a": 6.867, "c": 13.063}, "sites": [["Tl", "2b", 0, 0, 0], ["Ca", "2c", "1/3", "2/3", 0.25], ["Sc", "2d", "2/3", "1/3", 0.25], ["Cl", "12i", 0.0247, 0.3876, 0.6382]], "relaxed_in": "r²SCAN+rVV10", "starting_structure": "a calculated one from the Alexandria database"}, "values": {"r²SCAN_gap_without_the_coupling_eV": 3.54, "r²SCAN_gap_with_the_coupling_eV": 3.5, "valence_top_at": "Γ", "conduction_bottom_at": "M", "valence_spin_splitting_meV": 0, "valence_spin_splitting_coefficient_α_eV_Å": 0, "conduction_spin_splitting_meV": 0, "conduction_spin_splitting_coefficient_α_eV_Å": 0}, "ground_state": {"method": "r²SCAN+rVV10", "program": "dft", "energy_above_hull_meV_per_atom": 22, "magnetic_order": "none"}, "notes_on_the_results": {"notes": ["Without the coupling, neither edge is a threefold level that lies clear of the other bands, so no split-off energy is given."]}, "run_times": {"this_property": ["r²SCAN single point, 2 runs (18 atoms): 19 s (32 k-points) and 27 s (75 k-points) on 4 vCPUs (Intel Xeon).", "r²SCAN single point with band energies (18 atoms, 32 k-points, bands at 25 k-points): 21 s on 16 vCPUs (Intel Xeon).", "r²SCAN single point with band energies (18 atoms, 32 k-points, bands at 9 k-points): 24 s on 4 vCPUs (Intel Xeon).", "r²SCAN+SOC single point with band energies (18 atoms, 32 k-points, with a search for the band edges over many further k-points): 32 s on 16 vCPUs (Intel Xeon).", "Together these used 19 vCPU-minutes."]}}